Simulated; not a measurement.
{"film": "amorphous Ga–Zn oxide (Ga:Zn = 1:1)", "defect": "one F in place of an O", "series": "F atoms in place of O in amorphous Ga–Zn oxide (Ga:Zn = 1:1), from site to site", "method": "Plane-wave PAW DFT in our DFT code, at the one k-point (¼, ¼, ¼) and at the film's own fixed lattice. r²SCAN found the structures, with the middle of a smooth cutoff at 330 eV in the searches and then at 540 eV. HSE06, DD-PBE0 and HISS are single points at those structures, at 510 eV. DD-PBE0 has 1/ε∞ = 0.306 of exact exchange, by the film's calculated ε∞, and HISS is a double range-separated hybrid. An even number of electrons was relaxed without spin, and then tested for a lower magnetic state in r²SCAN, but not in the hybrids. \"HSE06, relaxed\" is no single point, but has each structure converged again in HSE06. At each charge DFT relaxed starting structures about the site. Where a first round of those gave a form of the wanted sort, with an even number of electrons, a learned potential proposed more. The lowest form of that sort was taken, which needn't be the lowest in the cell. Where hops were searched, it then settled, step by step, into any lower minimum that it reaches with its charge kept, either over less than 0.2 eV or, if that minimum is no hop away, by a way no higher than its lowest hop. The film wasn't annealed about it. At +1 it's the ion F⁻ at the chosen O's site, or within 2.5 Å of it. At −1, r²SCAN searched for a form that traps two further electrons on metals, of which one lies within 4.2 Å of that site or of the ion. Where there is none, or the level (+1/−1) lies over the conduction edge, it's a shallow donor as far as this search shows, and any such trap is at most metastable. Its starts had the ion at or beside its site, so that form and level are for an ion that has had no time to diffuse away. Parting into a neutral vacancy and a distant ion is often lower, and is estimated apart, where both were calculated. That adds the vacancy's formation energy to that of the added ion that is its cell's lowest in r²SCAN, with no interaction or barrier. Charge 0 wasn't searched, since all three traps of one electron that we tested gave it to the band in a larger cell. A formation energy has the Fermi level at the same method's conduction edge, counts F from ½F₂ and O from ½O₂ at rest, and has Kumagai and Oba's correction for a charge's images. A level (q/q′) is the Fermi level at which those charges' lowest forms tie. Unless they say otherwise, levels are counted from the same method's conduction edge in the perfect cell, with its atoms at rest, so a positive one is in the band. The valence edge is that cell's highest filled level, and a level under it means that the holes would rather be in the band. Two charges' forms may lie at different places, and what is calculated from both then includes the energy of that move. The edges are from a 2×2×2 mesh through Γ. Electrons that spread over more than a quarter of the atoms are the band's, and give no value. Atoms' charges and spins, lengths and harmonic wavenumbers are r²SCAN's, the last with all but the defect's own atoms held. A free energy adds the ideal gases, those atoms' modes and an O₂'s spin states, less the chosen O's three modes for each O of the film that those atoms include or replace, and no other change in the film's vibrations or edges. To see whether the glass itself had relaxed, each of r²SCAN's forms was undone and relaxed, which can miss a gain. A form one hop away wasn't, and may include one. It's the end of a hop that was recorded, and others may end lower. In, Ga and Zn count as bonded to O, F or N within 2.65, 2.35 and 2.5 Å, and to Cl within 0.35 more. Two anions are bonded within 2.1 Å, or 2.3 with Cl. A metal's count of O leaves out an added O₂. Its bond to O is broken or made if it passes that length by 0.15 Å on both sides. Coordinates are in Å from the middle of the defect's anions, or from the O that has most of a lone hole, as are a form's distances to the chosen site and to other forms. The film's change leaves out any atom that is added or taken out, with its bonds.", "film's_making": "The film is modelled by 8 cubic, periodic and stoichiometric cells of 162 atoms, with no surface and no hydrogen of their own. A learned potential cooled each from a melt, at 10 K/ps from 1,900 to 700 K, at no pressure. r²SCAN relaxed the cells to zero pressure, though a cube keeps a shear stress of about 1 GPa, and aged them: it put a vacancy (neutral, and +2) or a proton at each O, or a hydride beside each metal atom, relaxed, undid that and relaxed again, and kept any form that was over 0.04 eV lower with no O–O or metal–metal bond. A wider search can still find lower ones. A sputtered or ALD film isn't made so, and its structure may differ.", "known_errors": "At 30 sites of ten such defects in three compositions, r²SCAN's search was repeated with up to twice the starts and other random shakes. Of their 55 forms, 51 kept their energy within 0.05 eV. The other four differed by 0.3 to 0.5 eV (20 to 35% of r²SCAN's mean gap), two each way, so a search can miss a lower form. The two that fell were among the five traps beside F or Cl, so the level (+1/−1) may well be too high, there by 0.15 eV. In cells four times as large, relaxed again in r²SCAN at the lower cutoff and with no new search, 55 formation energies moved by 0.13 eV, and 39 levels by 0.12 (root mean squares; both about 9% of that gap). Those of charged added O, of two holes and of two trapped electrons moved by up to 0.5. At the same structures, 16 r²SCAN levels differed in VASP by 0.04 eV, and 47 formation energies by 0.08 (root mean squares; 3 and 6% of that gap). From each method's conduction edge, 27 two-electron levels of added O, and of N, F or Cl in an O's place, lay on average 0.60 eV higher in r²SCAN than in the RPA with G₀W₀'s edge, and 0.42 higher in HSE06 (20 and 14% of G₀W₀'s gap). DD-PBE0's and HISS's differed from the RPA's by 2 and 4% of it (root mean squares).", "lab_check": "No energy or level of this defect in an amorphous film was compared with a measurement, so those and their trends with composition are unchecked. In crystals, the enthalpies of making ZnF₂ and GaF₃ from their metals' oxides and F₂, with O₂ given off, were compared with measured ones, at 298 K and with r²SCAN's harmonic modes. HSE06's were 2.5% off (0.05 eV for each F; a root mean square), within our bar of 0.2 eV, r²SCAN's and DD-PBE0's 3%, and HISS's 6%. In crystalline In₂O₃ and ZnO, r²SCAN's search found no form that traps further electrons. That agrees with measured films of In₂O₃ and (Mg,Zn)O, in which F is a shallow donor, though most of their F gives no carrier. HSE06's gap of amorphous InGaZnO₄ is 21% under measured ones, and DD-PBE0's and HISS's are 8 to 9% over.", "cell": {"atoms": "Ga36 Zn36 O90", "side_Å": 12.65, "film's_density_g/cm³": 5.17}, "site": "cell 8, site 98 (GaZn3), an O that was chosen at random, apart from its cell's others", "that_O_in_the_perfect_film": {"its_metals_(and_how_many_O_each_has)": "Ga at 1.91 Å (5 O), Zn at 1.98 Å (4 O), Zn at 2.00 Å (5 O), Zn at 2.02 Å (4 O)", "Bader_charge_e": -1.3, "electron's_potential_energy_over_the_mean_at_O_eV": 0.37, "atoms_within_3.5_Å_of_it_xyz": "O 0.00 0.00 0.00; Ga -0.86 -1.00 -1.39; Zn 1.97 0.08 -0.09; Zn -1.18 1.61 0.06; Zn 0.24 -0.14 2.00; O -1.40 0.99 2.08; O 0.08 -2.56 -0.86; O -1.92 0.72 -1.83; O 1.97 0.90 1.78; O 0.24 3.09 0.40; O 2.66 -1.70 0.54; O -2.62 -1.60 -0.91; O 0.42 1.96 -2.50; O 2.60 0.09 -1.89; O -0.16 -1.03 -3.16; Ga 1.85 -2.91 -0.57"}, "cell's_gap_eV": {"r²SCAN": 1.34, "HSE06": 2.56, "DD-PBE0": 3.82, "HISS": 3.46, "HSE06, relaxed": 2.6}, "calculated_static_permittivity_in_the_correction": 10.8, "charges": [{"charge": "+1", "starting_structures": "22", "it_is": "a fluoride ion", "its_anions": [{"atom": "F", "its_metals_(and_how_many_O_each_has)": "Ga at 2.00 Å (4 O), Zn at 2.03 Å (4 O), Zn at 2.06 Å (3 O)", "Bader_charge_e": -0.79}], "from_the_chosen_site_Å": 0.24, "film's_change": {"furthest_move": "Zn by 0.96 Å", "move_over_0.5_Å": "1 Zn", "bonds_made": "1 Zn–O"}, "atoms_within_3.5_Å_xyz": "F 0.00 0.00 0.00; Ga -0.98 -1.17 -1.29; Zn -1.24 1.58 0.32; Zn 2.05 -0.03 0.17; O 0.03 -2.53 -0.49; O -1.96 0.55 -1.60; O -1.31 0.88 2.26; O 1.93 0.86 1.90; O 2.48 -0.05 -1.68; O 0.35 1.84 -2.36; O 0.21 2.98 0.53; Zn 0.45 0.21 3.00; O -0.22 -1.22 -2.98; O -2.70 -1.76 -0.74; O 2.67 -1.82 0.74", "its_own_atoms'_wavenumbers_cm⁻¹": [377, 361, 192], "formation_energy_eV": {"r²SCAN": -0.86, "HSE06": -0.58, "DD-PBE0": -0.1, "HISS": -0.28, "HSE06, relaxed": -0.57}, "of_which_the_images'_correction_in_r²SCAN_eV": 0.14, "to_add_for_a_free_energy_eV": {"against": "1 bar of F₂ and 0.2 bar of O₂", "100 °C": -0.06, "250 °C": -0.09, "400 °C": -0.12}}, {"charge": "−1", "starting_structures": "40, of which 21 shared their charge with a band, or had no bond to hold it", "it_is": "a fluoride ion, with two electrons trapped near it", "its_anions": [{"atom": "F", "its_metals_(and_how_many_O_each_has)": "Ga at 2.03 Å (4 O), Zn at 2.12 Å (3 O), Zn at 2.19 Å (4 O), Zn at 2.41 Å (3 O)", "Bader_charge_e": -0.81}], "trapped_electrons": {"of_the_highest_filled_level": "Ga with 3 O has 18% (and gains 0.64 e), Zn with 3 O has 17% (and gains 0.40 e)", "closest_of_those_metals": "Ga–Zn at 2.42 Å, against 3.21 in the perfect film"}, "from_the_chosen_site_Å": 0.25, "film's_change": {"furthest_move": "O by 1.31 Å", "move_over_0.5_Å": "1 O and 1 Zn", "bonds_broken": "1 Zn–O", "bonds_made": "1 Ga–O"}, "atoms_within_3.5_Å_xyz": "F 0.00 0.00 0.00; Ga -1.06 -1.16 -1.29; Zn 2.10 0.20 0.15; Zn -1.58 1.50 0.25; Zn 0.22 -0.17 2.40; O -0.12 -2.54 -0.48; O -1.99 0.58 -1.60; O -1.56 0.52 2.09; O 1.88 0.76 2.10; O 2.44 0.01 -1.73; O 0.30 1.93 -2.35; O 2.51 -1.72 0.72; O -0.32 -1.23 -2.99; O -2.80 -1.69 -0.72; Zn 1.19 3.04 -0.78; Ga 1.49 2.61 1.57; O -0.88 2.96 1.41; Ga 1.65 -2.97 -0.32", "its_own_atoms'_wavenumbers_cm⁻¹": [325, 295, 210], "trapped_electrons'_Kohn–Sham_level_from_the_conduction_edge_eV": {"r²SCAN": -0.34, "HSE06": -0.99, "DD-PBE0": -2.06, "HISS": -1.49, "HSE06, relaxed": -1.08}, "formation_energy_eV": {"r²SCAN": 0.95, "HSE06": 0.82, "DD-PBE0": 0.37, "HISS": 0.71, "HSE06, relaxed": 0.8}, "of_which_the_images'_correction_in_r²SCAN_eV": 0.11, "to_add_for_a_free_energy_eV": {"against": "1 bar of F₂ and 0.2 bar of O₂", "100 °C": -0.07}}], "between_the_charges'_forms_in_r²SCAN_Å": {"+1 and −1": 0.1}, "levels_from_the_conduction_edge_eV": {"(+1/−1)": {"r²SCAN": 0.91, "HSE06": 0.7, "DD-PBE0": 0.24, "HISS": 0.49, "HSE06, relaxed": 0.68}}, "stablest_of_these_charges_at_the_conduction_edge,_before_any_hop": {"r²SCAN": "+1", "HSE06": "+1", "DD-PBE0": "+1", "HISS": "+1", "HSE06, relaxed": "+1"}, "those_methods_agree_on_it": true, "formation_energy_of_this_site's_bare_vacancy,_before_any_settling_elsewhere,_by_charge_eV": {"+2": {"r²SCAN": 2.52, "HSE06": 2.78, "DD-PBE0": 3.86, "HISS": 3.53, "HSE06, relaxed": 2.8}, "0": {"r²SCAN": 4.28, "HSE06": 4.12, "DD-PBE0": 4.26, "HISS": 4.63, "HSE06, relaxed": 4.11}}, "energy_of_filling_it_from_½F₂,_with_electrons_at_the_conduction_edge_eV": {"from charge 0 to +1": {"r²SCAN": -5.14, "HSE06": -4.71, "DD-PBE0": -4.37, "HISS": -4.9, "HSE06, relaxed": -4.68}, "from charge +2 to +1": {"r²SCAN": -3.38, "HSE06": -3.36, "DD-PBE0": -3.96, "HISS": -3.8, "HSE06, relaxed": -3.36}}, "if_it_parts_into_that_vacancy_and_a_distant_ion": {"added_ions_compared_in_this_cell": 2, "formation_energy_of_the_lowest_at_−1_eV": {"r²SCAN": -3.42, "HSE06": -3.44, "DD-PBE0": -4.06, "HISS": -4.12, "HSE06, relaxed": -3.45}, "its_sum_with_the_neutral_vacancy's_eV": {"r²SCAN": 0.86, "HSE06": 0.68, "DD-PBE0": 0.21, "HISS": 0.5, "HSE06, relaxed": 0.66}, "that_sum_over_the_searched_form_at_−1_eV": {"r²SCAN": -0.09, "HSE06": -0.14, "DD-PBE0": -0.17, "HISS": -0.21, "HSE06, relaxed": -0.14}, "level_(+1/−1)_with_that_sum,_from_the_conduction_edge_eV": {"r²SCAN": 0.86, "HSE06": 0.63, "DD-PBE0": 0.15, "HISS": 0.39, "HSE06, relaxed": 0.61}}, "notes": ["At charge −1, in r²SCAN, the highest filled level lies within 0.55 eV of the conduction edge, so in a larger cell the band may take its electrons.", "In r²SCAN, HSE06, DD-PBE0, HISS and relaxed HSE06 it's a shallow donor here, unless the ion can leave its site behind, and this form at −1 is at most metastable."], "note_on_the_runs": "A run of rough relaxations has up to four, with the time of all and the steps of the longest.", "run_times": ["rough r²SCAN relaxations of a search, in our DFT code, 22 runs (162 atoms): 56 to 2,500 s each on 4 vCPUs (AMD EPYC, Intel Xeon).", "relaxations with a learned potential, and not DFT (162 atoms): 7 s on one shared H100.", "r²SCAN relaxation and single point, in our DFT code, 3 runs (162 atoms): 183 to 326 s each on 8 vCPUs (AMD EPYC, Intel Xeon).", "single points in HSE06, DD-PBE0, HISS, with the search for lower states, in our DFT code, 3 runs (162 atoms): 40 to 54 s each on one H100.", "HSE06 relaxation and single point, in our DFT code, 3 runs (162 atoms): 23 to 25 s each on one H100.", "r²SCAN force constants by finite differences, in our DFT code, 3 runs (162 atoms): 182 to 352 s each on 8 vCPUs (AMD EPYC, Intel Xeon).", "the molecule F₂ in each method, with its modes, in our DFT code (2 atoms): 326 s on 8 vCPUs (Intel Xeon).", "the molecule O₂ in each method, in our DFT code (2 atoms): 79 s on one H200.", "single points in r²SCAN, HSE06, DD-PBE0, HISS, with the search for lower states, in our DFT code (162 atoms): 129 s on one H100.", "single points in HSE06, with the search for lower states, in our DFT code (162 atoms): 43 s on one H100."]}